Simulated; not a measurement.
{"material": "amorphous Sb₂₇P₇Te₆₆", "family": "selector and phase-change alloys", "design": {"base": "Te", "second": "P", "second_percent": 7, "third": "Sb", "third_percent": 27, "fourth": null, "fourth_percent": 0}, "nominal_atomic_percent": {"P": 7.0, "Sb": 27.0, "Te": 66.0}, "method": "A learned potential (a NEP) cooled 6 melts of about 100 atoms (starting temperature 1200 K) at 0.7 to 6.3 K/ps, under 0.3 GPa, and another, PET-MAD, annealed them. r²SCAN+rVV10 then relaxed each glass's atoms and volume at 0 K. The melts were cooled under a load, which was chosen to bring six trial glasses near their measured densities. So fast a quench leaves more disorder than a real glass has, and the composition may really crystallise or unmix. The cells were relaxed in r²SCAN+rVV10 at one k-point, without spin, first by VASP and then more tightly by our DFT code, which moved a cell's atoms by up to 1.44 Å. The density, the neighbours, the spectrum and HSE06's levels are our DFT code's, of the cells as it left them. The moduli, the formation energy and any dielectric constant are VASP's, of the cells as VASP had left them. A cell counts as relaxed if no force is over 0.15 eV/Å. A learned potential proposes how the ions follow a strain or a field, and directions in which it slides are pinned. That can leave one cell's modulus a fifth too high. The moduli are Voigt's averages, an upper bound. Neighbours are counted within 0.4 Å of the sum of their covalent radii but not across four-membered rings, and their means are over the atoms. The mean bond length averages each kind of bond's median. The formation energy is from the elements' crystals and molecules, whose runs had their own cutoff and k-meshes, with no correction. The electrons' responses are plain r²SCAN's. The spectrum is our DFT code's, of independent electrons on a 2×2×2 mesh, with the empty bands raised by HSE06's shift. Tauc's line is fitted where α is 100,000 to 400,000 per cm. The index is at 1550 nm, from that spectrum alone. The index leaves out the defects' absorption, below the Tauc gap or under 0.25 eV in r²SCAN. A nearly gapless cell's index can be a fifth from the others'. The gap between a cell's HSE06 levels is left out where its gap at Γ in r²SCAN+rVV10 is under 0.25 eV, as such a cell may have a lower state with spin. In plain r²SCAN the mean gap of the cells whose HSE06 gaps are given is 0.62 eV at Γ, but 0.45 eV on the spectrum's mesh, so a gap at Γ can overstate a cell's band gap.", "check_against_measurements": {"summary": "Against measurements on chalcogenide films and glasses, this method's mean error, and its root-mean-square error in a change, were: density 3% low and 4% (32 cases, and 1 with no value); Young's modulus 14% low and 20% (32 cases); index 7% high and 11% (18 cases); dielectric constant κ 4% high and 24% (8 cases, and 2 with no value); Tauc gap 22% low and 29% (27 cases). Over amorphous materials of all sorts, they were 1% high and 2% for 50 bond lengths, and 1% high and 13% for 53 coordination numbers. Between like materials the Tauc gap did no better than predicting no change. There were too few cases to judge dielectric constant κ. No formation energy or thermal conductivity was compared. The check didn't have our DFT code's relaxation, spectra and levels, so the errors with those are untested.", "properties": {"density": {"bar": "met", "least_change_taken_as_resolved": "10%"}, "Young's modulus": {"bar": "missed, with an error in a change of 20%, against a bar of 13% and 44% for predicting no change", "least_change_taken_as_resolved": "22%"}, "refractive index": {"bar": "missed, with an error in a change of 11%, against a bar of 3.5% and 22% for predicting no change", "least_change_taken_as_resolved": "13%"}, "mean bond length": {"bar": "missed, with an error in a change of 2.7% among films, against a bar of 2% and 22% for predicting no change", "least_change_taken_as_resolved": "4%"}, "mean coordination number": {"bar": "missed, with an error in a change of 13% (15% among films), against a bar of 10% and 69% for predicting no change", "least_change_taken_as_resolved": "17%"}}, "failed": {"Tauc gap, between like materials": "an error in a change of 29%, against a bar of 9% and 24% for predicting no change"}}, "density_g_per_cm3": {"mean": 5.718, "standard_error": 0.028, "cells": 6}, "youngs_modulus_gpa": null, "refractive_index": {"mean": 4.995, "standard_error": 0.1, "cells": 6}, "tauc_gap_ev": {"mean": 0.613, "standard_error": 0.062, "cells": 6}, "mean_coordination": {"mean": 2.577, "standard_error": 0.036, "cells": 6}, "mean_bond_length_angstrom": {"mean": 2.834, "standard_error": 0.009, "cells": 6}, "formation_energy_ev_per_atom": {"mean": 0.049, "standard_error": 0.003, "cells": 6}, "reuss_lower_bound_on_youngs_modulus_gpa": null, "neighbours": {"P": {"P": {"number": 1.381, "median_distance_angstrom": 2.235}, "Sb": {"number": 0.357, "median_distance_angstrom": 2.604}, "Te": {"number": 1.31, "median_distance_angstrom": 2.52}}, "Sb": {"P": {"number": 0.093, "median_distance_angstrom": 2.604}, "Sb": {"number": 0.049, "median_distance_angstrom": 2.908}, "Te": {"number": 3.216, "median_distance_angstrom": 2.908}}, "Te": {"P": {"number": 0.139, "median_distance_angstrom": 2.52}, "Sb": {"number": 1.316, "median_distance_angstrom": 2.908}, "Te": {"number": 0.753, "median_distance_angstrom": 2.831}}}, "spectrum": {"note": "Near and below the gap it includes the defect states that so fast a quench leaves. There one cell's transition can dominate, and so coarse a mesh can exaggerate it. Points that those lowest transitions dominate are left out.", "photon_energy_ev": [0.1, 1.1, 1.6, 2.1, 2.6, 3.1, 3.6], "epsilon_2": [0.0, 9.864, 18.084, 23.196, 22.758, 18.905, 14.576]}, "each_cells_hse06_gap_between_levels_at_gamma_ev": [1.001, null, 0.932, 0.752, null, null], "hse06_shift_of_the_spectrum_ev": 0.255, "each_cells_refractive_index": [4.695, 5.28, 4.756, 5.059, 4.962, 5.244], "notes_on_the_results": {"why_null": "Values of youngs_modulus_gpa and reuss_lower_bound_on_youngs_modulus_gpa that aren't known to be sound are left out.", "remarks": ["5 of the 6 melts showed Bragg peaks at first, and ended amorphous only when cooled again, faster.", "Cell 1 gave no response to a field. The electrons didn't reach self-consistency.", "Cell 2 gave no response to a field. As VASP had left it, its gap in r²SCAN is under 0.25 eV, which is too narrow for a finite field.", "Cell 3 gave no response to a field. As VASP had left it, its gap in r²SCAN is under 0.25 eV on the spectrum's finer mesh, which is too narrow for a finite field, and its response is left out.", "Cell 4 gave no response to a field. As VASP had left it, its electrons didn't converge along every axis, and its response is left out.", "HSE06's highest filled and lowest empty levels at Γ may be a defect's.", "HSE06's shift is how much further apart it puts the six levels on each side of the gap, on average, than r²SCAN does.", "Tauc's line is fitted to the cells' mean r²SCAN spectrum of independent electrons, raised by HSE06's shift, where α is 100,000 to 400,000 cm⁻¹.", "The cells that have a spectrum have a mean density of 5.718 g/cm³.", "These cells' mean spectrum absorbs at the index's wavelength (α is about 50,000 cm⁻¹), so that figure is the real part."]}, "run_times": ["melt and quench on a learned NEP in LAMMPS, and an anneal on PET-MAD-S 1.6, 6 runs (100 atoms): 1,023 to 1,690 s each on 4 vCPUs (AMD EPYC).", "r²SCAN+rVV10 relaxation in our DFT code, 6 runs (100 atoms): 61 to 144 s each on 8 vCPUs (AMD EPYC).", "r²SCAN optical spectrum and HSE06 levels in our DFT code, 6 runs (100 atoms): 100 to 304 s each on 16 vCPUs (AMD EPYC, Intel Xeon)."]}